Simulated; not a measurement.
{"property": "capture of carriers at a defect's level", "host": "monoclinic HfO₂", "formula": "HfO2", "space_group": "P2_1/c", "defect": "In on a site of Hf next to Ta on a site of Hf", "symbol": "In_Hf–Ta_Hf", "level": "(0/-1)", "series": ["Capture at the levels of In_Hf–Ta_Hf in monoclinic HfO₂", "Capture at the (0/-1) level of In_Hf in monoclinic HfO₂, alone and with a neighbouring defect", "Capture at the (0/-1) level of Ta_Hf in monoclinic HfO₂, alone and with a neighbouring defect"], "method": "Every value is calculated by DFT, and not measured, in our plane-wave PAW DFT code. Each is under its method's name: the screened hybrid HSE06; DD-r²SCAN, which is r²SCAN with a share of 1/ε∞ = 0.22 of unscreened exact exchange; the middle-range hybrid HISS; or plain r²SCAN, whose gap is too narrow. The cell has 144 sites, on r²SCAN's lattice, with one mean-value k-point and smooth cutoffs centred on 510 eV (HSE06 and HISS) and 540 eV (DD-r²SCAN and r²SCAN). Each charge's start came from a search of many sites, shapes and spins in r²SCAN and HSE06, on an earlier build. HSE06 relaxed those starts. To find two states that a downhill path joins, one charge's structure is then given the other charge and relaxed. Each method relaxed both states at those spins, and followed each along the line through the minima, with closed shells kept unpolarised. Lower electronic states were searched for at both minima's structures, and not at the other points. The points take a looser SCF tolerance than the default, which moved a test's energy by under 0.2 meV. Where the carrier leaves its orbital on the defect, the difference of the two curves is extended as a straight line. Levels have Kumagai and Oba's correction (Phys. Rev. B 89, 195205), and count from that method's own band edges. The ions beyond the cell are added, as a second vibration that a point charge displaces, to the relaxation energies, Huang–Rhys factors, light, barriers and cross-sections. Cross-sections follow Alkauskas, Yan and Van de Walle (Phys. Rev. B 90, 075202), on each method's anharmonic curves. All take HSE06's electron–phonon coupling with the bands within 26 meV of the edge, uncorrected for the cell's charge, and a point charge's Sommerfeld factor at HSE06's harmonic mean mass. That analysis is by our own code. There is no spin–orbit coupling, dispersion term, vibrational entropy or narrowing of the gap by vibrations.", "lab_check": {"result": "This kind missed most of the marks that were set before it was compared with measurements. Only its levels passed. The figures are HSE06's, mostly for Si, Ge and GaN, and no gate oxide or silicon nitride was checked.", "levels": "Passed in HSE06 and DD-r²SCAN, and missed in the other two. 55 of 57 were found, and missed by 0.13 eV on average (10% of the gap), and by up to 0.67. DD-r²SCAN's missed by 0.13, HISS's by 0.18 and r²SCAN's by 0.28. Differences within a host missed by 0.14 eV, which is 90% of their mean size, though those over 0.2 eV had the right sign in 93% of pairs. The only three in oxides (Ga₂O₃ and ZnO) were all about 0.4 eV too shallow (34 to 71% of their depth). HSE06's gaps of GaN and AlN are 8% too narrow, and the other hybrids' 5 to 16% too wide. Oxides' gaps may be further off.", "relaxation_energies": "Missed. 20 were too large by 0.17 eV on average (53% of the measured mean), as an offset and not a factor, and the other hybrids' were larger still. In GaN about 0.07 eV of that comes from how the measured ones are defined. Changes within a host were good to 28%, and those over 0.1 eV had the right sign in 96% of pairs. Ten phonon energies were 37% too low, largely as they leave out the ions beyond the cell.", "light": "Missed. All 16 energies were too low, by 0.45 eV on average (17%; DD-r²SCAN's missed by 12% and HISS's by 11%) and by up to 1.3 in ZnO, though changes over 0.2 eV within a host all had the right sign. Ten widths in GaN were within 11% on average, but their order was unreliable.", "cross_sections": "Missed badly. 30 of 44 got a value. The 16 that release under three times their relaxation energy were off by a median factor of 10, and by up to 10⁵. The other 14 were off by a median factor of about 6,000, and by up to 10¹⁰ or more, nearly all too low, as were all 7 at attractive centres.", "barriers": "Missed. The cross-sections' own had a value for only 11, which missed by 0.02 eV on average, or as much as their size. Of the 16 classical barriers on the curves, 8 were under 0.1 eV, and the rest were 0.12 to 2.3 eV. So a high barrier or a small cross-section here doesn't show that the real capture is slow."}, "known_error": "A random sample, of 69 levels of 25 defects, was repeated in HSE06 in a cell about twice as large, at one k-point. In gaps over 2 eV the levels moved by 0.3% of the gap on average, the relaxation energies by 1.5% of their mean and the barriers by 5% of theirs. In narrower gaps those were 1.3%, 7% and 27%, the last mostly in a few cases. Cross-sections typically moved under twofold, but at worst by over 10⁵ (in Ge). By the later, fuller set of those repeats, about one in nine distances between the minima, and one in seven Huang–Rhys factors, moved by 10% or more. Searching 26 crossings in all coordinates changed their barriers by about 20% of their mean, and lowered 5 by over 0.1 eV. In a small cell, VASP's HSE06 repeated 172 sums of the two relaxation energies to 0.3% of their mean in the wider gaps, and to 0.5% in the narrower. In one more it ended in another electronic state, and was 55% higher. A barrier that rests on an extended curve is rough. Searching 61 defects again, with three times the random moves, found a lower state at 7 of their 183 stable charges (4%).", "definitions": "Q is the mass-weighted distance along the straight line from the higher charge's minimum (x = 0) to the lower's (x = 1). A charge's relaxation energy is its energy at the other's structure above its own minimum. Its phonon energy is from the cell's curvature along Q about that minimum, and its Huang–Rhys factor counts the phonons in its relaxation. A barrier on the curves is the least classical energy at which the two states meet, with the carrier at its band's edge. Tunnelling or a crossing off the line can make a real activation energy far lower, and a repulsive centre's field adds to it. Marcus's is (released − λ)²/4λ, for the mean relaxation energy λ, where the two are within twofold. A capture is inverted if it releases more than the final charge's relaxation energy. Light's energies are vertical ones, between the level and that band's edge. They're given where they lie in the gap and both charges keep the carrier on the defect, and don't show that it glows. A width is at half height, for a Gaussian. It takes one vibration along the line for all those in the cell, and so is narrower than they would give wherever soft and stiff ones both take part. A cross-section is for direct capture by many phonons alone, into one final structure, and is the coefficient over √(3kT/m), with the density-of-states mass. It leaves out capture through excited or hydrogen-like states, other vibrations, Auger capture and light, so a real one can be far larger. The carrier is taken to be in its band, though many oxides trap holes by themselves. A host's atom between the sites, with an empty site beside it, has sometimes just swung aside by about 1 Å, with its bonds whole. A small v is a vacancy.", "notes_with_values_in_HSE06_unless_they_name_another_method": ["In this host HSE06 traps a hole with no defect, about 0.11 eV from its band's edge. So a defect binds one only by as much as its level is deeper than that."], "band_gap_eV": {"HSE06": 5.72, "DD-r²SCAN": 6.58, "HISS": 6.58, "r²SCAN": 4.59}, "level_above_valence_band_eV": {"HSE06": 4.8, "DD-r²SCAN": 5.19, "HISS": 5.31, "r²SCAN": 4.07}, "distance_between_the_minima_u½Å": {"HSE06": 1.44, "DD-r²SCAN": 1.44, "HISS": 1.39, "r²SCAN": 1.46}, "longest_move_of_an_atom_Å": {"HSE06": 0.1, "DD-r²SCAN": 0.1, "HISS": 0.1, "r²SCAN": 0.1}, "part_of_each_relaxation_energy_from_ions_beyond_the_cell_eV": 0.28, "states": [{"charge": 0, "net_spin_μB": 0, "structure_in_HSE06": "One In lies on a 7-fold site of Hf, with 7 O at 2.10 to 2.38 Å. One Ta lies on a 7-fold site of Hf, with 7 O at 1.92 to 2.22 Å. Those two atoms are 3.30 Å apart.", "relaxation_energy_eV": {"HSE06": 0.88, "DD-r²SCAN": 0.93, "HISS": 0.97, "r²SCAN": 0.8}, "phonon_energy_meV": {"HSE06": 50, "DD-r²SCAN": 52, "HISS": 56, "r²SCAN": 46}, "Huang_Rhys_factor": {"HSE06": 15.0, "DD-r²SCAN": 16.0, "HISS": 16.0, "r²SCAN": 15.0}}, {"charge": -1, "net_spin_μB": 1, "structure_in_HSE06": "One In lies on a 7-fold site of Hf, with 7 O at 2.11 to 2.41 Å. One Ta lies on a 7-fold site of Hf, with 7 O at 2.01 to 2.22 Å. Those two atoms are 3.27 Å apart.", "relaxation_is_a_rough_one_from_an_extended_curve_in": "r²SCAN", "relaxation_energy_eV": {"HSE06": 0.84, "DD-r²SCAN": 0.9, "HISS": 0.94, "r²SCAN": 0.73}, "phonon_energy_meV": {"HSE06": 48, "DD-r²SCAN": 50, "HISS": 53, "r²SCAN": 43}, "Huang_Rhys_factor": {"HSE06": 15.0, "DD-r²SCAN": 16.0, "HISS": 16.0, "r²SCAN": 14.0}}], "electron_capture": {"reaction": "In_Hf–Ta_Hf(0) + e⁻ → In_Hf–Ta_Hf(-1)", "centre": "neutral", "energy_released_eV": {"HSE06": 0.92, "DD-r²SCAN": 1.39, "HISS": 1.27, "r²SCAN": 0.52}, "barrier_rests_on_an_extended_curve_in": "HSE06 and r²SCAN", "barrier_on_the_curves_eV": {"HSE06": 0.0, "DD-r²SCAN": 0.07, "HISS": 0.03, "r²SCAN": 0.02}, "Marcus's_barrier_eV": {"HSE06": 0.0, "DD-r²SCAN": 0.06, "HISS": 0.03, "r²SCAN": 0.02}, "emitted_light_eV": {"HSE06": 0.08, "DD-r²SCAN": 0.49, "HISS": 0.32}, "absorbed_light_that_frees_the_carrier_eV": {"HSE06": 1.8, "DD-r²SCAN": 2.32, "HISS": 2.23, "r²SCAN": 1.32}, "direct_multiphonon_cross_section_at_300_K_cm²": {"HSE06": 3.3e-16, "DD-r²SCAN": 7.4e-17, "HISS": 1.7e-16, "r²SCAN": 2.1e-16}, "its_range_among_the_hybrids_in_decades": 0.6, "in_HSE06": {"coupling_eV_per_u½Å": 0.0076, "coupling_taken_at": "In_Hf–Ta_Hf(-1)", "Sommerfeld_factor_at_300_K": 1.0, "coefficient_at_300_K_cm³_per_s": 3.1e-09, "cross_section_cm²": {"150 K": 4.9e-16, "450 K": 2.5e-16}, "its_activation_energy_near_300_K_eV": -0.02}}, "hole_capture": {"reaction": "In_Hf–Ta_Hf(-1) + h⁺ → In_Hf–Ta_Hf(0)", "centre": "attractive", "energy_released_eV": {"HSE06": 4.8, "DD-r²SCAN": 5.19, "HISS": 5.31, "r²SCAN": 4.07}, "barrier_on_the_curves_eV": {"HSE06": "over 2.5", "DD-r²SCAN": "over 2.5", "HISS": "over 2.5", "r²SCAN": "over 2.5"}, "Marcus's_barrier_eV": {"HSE06": "over 2.5", "DD-r²SCAN": "over 2.5", "HISS": "over 2.5", "r²SCAN": "over 2.5"}, "emitted_light_eV": {"HSE06": 3.91, "DD-r²SCAN": 4.26, "HISS": 4.34, "r²SCAN": 3.27}, "its_width_at_0_K_eV": {"HSE06": 0.54, "DD-r²SCAN": 0.56, "HISS": 0.58, "r²SCAN": 0.51}, "absorbed_light_that_frees_the_carrier_eV": {"HSE06": 5.64, "DD-r²SCAN": 6.09, "HISS": 6.26}, "doubts_on_the_cross_section": "In HSE06 the capture releases over three times its relaxation energy, where one vibration gives far too little, and other routes usually take over. An attractive centre often captures much faster through its hydrogen-like states.", "direct_multiphonon_cross_section_at_300_K_cm²": {"HSE06": "under 1e-24", "DD-r²SCAN": "under 1e-24", "HISS": "under 1e-24", "r²SCAN": "under 1e-24"}, "in_HSE06": {"coupling_eV_per_u½Å": 0.0088, "coupling_taken_at": "In_Hf–Ta_Hf(0)", "Sommerfeld_factor_at_300_K": 15.0}}, "agreement_between_methods": {"the_level_lies": {"in the gap's upper half": "HSE06, DD-r²SCAN, HISS and r²SCAN"}, "the_lower_barrier_on_the_curves_is": {"the electron's": "HSE06, DD-r²SCAN, HISS and r²SCAN"}, "the_electron's_capture_is": {"inverted": "HSE06, DD-r²SCAN and HISS", "not inverted": "r²SCAN"}, "the_hole's_capture_is": {"inverted": "HSE06, DD-r²SCAN, HISS and r²SCAN"}, "range_of_λ_among_the_hybrids_as_percent_of_its_mean": 10}, "atoms_in_HSE06": {"orbital_that_takes_the_carrier": "By Löwdin's projections at x = 0.5 and one k-point, which can make like atoms differ, it has 69% on Ta1 (mostly d), and 2% on the half of the atoms that is furthest from the defect.", "bonds_and_near_distances_that_change_most_Å_from_0_to_-1": ["Hf2–O4 2.310 → 2.211", "O4–Ta1 2.072 → 2.161", "O1–Ta1 1.923 → 2.010", "Hf1–O1 2.088 → 2.010", "O2–Ta1 1.948 → 2.018", "O6–Ta1 2.105 → 2.173"], "columns": "atom | place at x = 0, in Å from the defect's middle | move to x = 1, in Å | moments at x = 0 and 1, in μB | Bader charges likewise", "nearest_atoms": ["In1 | -1.22 0.20 -1.10 | 0.01 0.01 0.03 | 0.00 0.01 | 2.05 2.04", "Ta1 | 1.22 -0.20 1.10 | 0.03 0.00 -0.03 | 0.00 0.70 | 3.10 2.68", "O1 | -0.36 0.88 0.92 | -0.04 0.06 -0.03 | 0.00 0.02 | -1.29 -1.32", "O2 | 0.08 -1.63 1.77 | -0.01 -0.04 0.03 | 0.00 0.02 | -1.32 -1.34", "O3 | 0.58 -0.82 -0.72 | 0.02 -0.01 -0.03 | 0.00 0.01 | -1.31 -1.32", "O4 | 1.86 1.24 2.44 | -0.02 0.07 0.06 | 0.00 0.03 | -1.38 -1.40", "O5 | -0.07 1.80 -1.83 | 0.01 0.00 -0.01 | 0.00 0.00 | -1.34 -1.34", "O6 | 2.78 -1.26 0.17 | 0.07 -0.03 -0.07 | 0.00 0.02 | -1.38 -1.40", "O7 | -1.92 -1.24 -2.54 | 0.00 0.01 0.01 | 0.00 0.00 | -1.38 -1.38", "O8 | 2.32 -1.19 2.69 | 0.02 -0.02 0.02 | 0.00 0.02 | -1.39 -1.40", "O9 | -2.78 1.38 -0.07 | -0.04 0.00 -0.01 | 0.00 0.00 | -1.40 -1.40", "O10 | 2.28 1.33 -0.10 | 0.02 0.03 -0.02 | 0.00 0.02 | -1.40 -1.40", "O11 | -2.35 -1.34 0.12 | -0.01 0.00 0.00 | 0.00 0.00 | -1.38 -1.39", "O12 | -2.43 1.34 -2.80 | 0.00 0.00 0.00 | 0.00 0.00 | -1.39 -1.40", "Hf1 | -1.66 2.40 1.52 | 0.01 -0.01 -0.01 | 0.00 0.02 | 2.78 2.75", "Hf2 | 0.78 2.85 3.69 | 0.01 -0.01 0.00 | 0.00 0.01 | 2.77 2.77"]}, "curves_in_HSE06": {"columns": "x | Q in u½Å | the cell's energy in eV above its own minimum, of In_Hf–Ta_Hf(0) | of In_Hf–Ta_Hf(-1). Brackets mark a point that the curve leaves out, as one charge's electrons are changing their state there or before it, and a dash one that wasn't obtained.", "points": ["-1.96 | -2.83 | 2.613 | –", "-1.46 | -2.11 | 1.410 | –", "-0.97 | -1.40 | 0.609 | –", "-0.48 | -0.69 | 0.145 | (1.138)", "0.00 | 0.00 | 0.000 | 0.557", "0.25 | 0.36 | 0.038 | 0.316", "0.50 | 0.72 | 0.152 | 0.141", "0.75 | 1.08 | 0.339 | 0.035", "1.00 | 1.44 | 0.597 | 0.000", "1.50 | 2.16 | 1.319 | 0.141", "2.03 | 2.93 | 2.386 | 0.600", "2.57 | 3.71 | 3.786 | 1.401", "3.14 | 4.53 | 5.587 | 2.602"]}, "repeats": {"HSE06_in_96_sites_at_one_k_point": {"level_above_valence_band_eV": 4.8, "distance_u½Å": 1.42, "relaxation_energies_eV": [0.88, 0.84], "barriers_eV": {"electron": 0.0, "hole": "over 2.5"}, "sum_of_that_cell's_own_two_relaxation_energies_at_those_structures_eV": {"HSE06 in our DFT code": 1.067, "HSE06 in VASP 6.6.1, at 600 eV": 1.069, "the RPA on HSE06's orbitals, in our DFT code, for which one k-point is rough, above all in a narrow gap": 1.078}}, "HSE06_in_288_sites_at_one_k_point": {"level_above_valence_band_eV": 4.8, "distance_u½Å": 1.56, "relaxation_energies_eV": [0.88, 0.84], "barriers_eV": {"electron": 0.0, "hole": "over 2.5"}, "cross_sections_at_300_K_cm²": {"electron": 2.4e-15, "hole": "under 1e-24"}}}, "host_crystal": {"primitive_cell_Å": ["5.1136 0.0000 -0.0068", "0.0000 5.1816 0.0000", "-0.8647 0.0000 5.2237"], "supercell_matrix": [[-1, 2, -1], [1, 2, 1], [2, -1, -1]], "nearest_image_Å": 12.4, "means_over_directions_in_r²SCAN": {"optical_permittivity": 4.55, "static_permittivity": 17.6, "mean_longitudinal_optical_phonon_meV": 83}, "masses_of_one_band_and_valley_in_HSE06": {"electron": {"density_of_states": 1.6, "harmonic_mean": 1.3}, "hole": {"density_of_states": 3.1, "harmonic_mean": 2.7}}}, "run_times": ["HSE06 relaxation and search for lower electronic states in our DFT code, 3 runs (144 atoms): 30 to 48 s each on one H100.", "HSE06 in our DFT code: both charges' relaxations, the points of both curves, and the searches for lower electronic states, 3 runs (96 to 288 atoms): 163 to 1,019 s each on one H100.", "HSE06 relaxation of the perfect supercell, and band edges in the primitive cell, in our DFT code, 3 runs (96 to 288 atoms): 12 to 42 s each on one H200.", "HSE06 electron–phonon couplings with the band edges in our DFT code, 2 runs (144 to 288 atoms): 194 to 811 s each on one H100.", "DD-r²SCAN in our DFT code: both charges' relaxations, the points of both curves, and the searches for lower electronic states (144 atoms): 351 s on one H100.", "DD-r²SCAN relaxation of the perfect supercell, and band edges in the primitive cell, in our DFT code (144 atoms): 17 s on one H200.", "HISS in our DFT code: both charges' relaxations, the points of both curves, and the searches for lower electronic states (144 atoms): 374 s on one H100.", "HISS relaxation of the perfect supercell, and band edges in the primitive cell, in our DFT code (144 atoms): 49 s on one H200.", "r²SCAN in our DFT code: both charges' relaxations, the points of both curves, and the searches for lower electronic states (144 atoms): 1,224 s on 32 vCPUs (AMD EPYC 9755).", "r²SCAN relaxation of the perfect supercell, and band edges in the primitive cell, in our DFT code (144 atoms): 20 s on 32 vCPUs (AMD EPYC).", "two points in the RPA on HSE06's orbitals in our DFT code, in the small cell, 2 runs (96 atoms): 291 to 2,131 s each on one H100."]}